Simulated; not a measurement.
{"formula": "Y5MgZn4", "space_group": "P4/mmm", "property": "plasma frequency and Fermi velocity", "method": {"name": "r²SCAN", "program": "The DFT code and BoltzTraP2 26.3.1", "known_error": "In our tests on 28 metals, its plasma frequencies missed the measured ones by 13% in the median and were mostly too high, most of all in the magnets Fe and FeSn, at 1.7 and 2.6 times the measured."}, "notes": ["BoltzTraP2 interpolated the bands from 570 irreducible k-points. The sums over the Fermi surface are at 300 K, without spin–orbit coupling. The plasma frequency is Drude's, unscreened. All electrons are taken to have one mean free path λ, which isn't calculated. Correlations that make electrons heavier are left out."], "structure": {"cell": {"a": 3.579, "c": 18.472}, "sites": [["Y", "1a", 0, 0, 0], ["Y", "2g", 0, 0, 0.1917], ["Y", "2g", 0, 0, 0.3818], ["Mg", "1d", 0.5, 0.5, 0.5], ["Zn", "2h", 0.5, 0.5, 0.0961], ["Zn", "2h", 0.5, 0.5, 0.2897]], "relaxed_in": "r²SCAN", "starting_structure": "a calculated one from the Alexandria database"}, "values": {"plasma_frequency_eV": 3.09, "rms_fermi_velocity_1e5_m_per_s": 2.93, "resistivity_times_mean_free_path_1e-16_ohm_m2": 17.7, "lowest_plasma_frequency_eV": 2.75, "highest_plasma_frequency_eV": 3.24, "resistivity_times_mean_free_path_along_best_axis_1e-16_ohm_m2": 16.0, "resistivity_times_mean_free_path_along_worst_axis_1e-16_ohm_m2": 22.7}, "ground_state": {"method": "r²SCAN", "program": "dft", "energy_above_hull_meV_per_atom": 0, "magnetic_order": "none"}, "notes_on_the_results": {"notes": ["The plasma frequency is 3.24 eV in the ab plane and 2.75 along c, with a root mean square of 3.09. On their own k-mesh, these sums have 1.00 states per eV and atom at the Fermi level.", "The resistivity times λ is 16.0 × 10⁻¹⁶ Ω m² in the ab plane and 22.7 along c, with a harmonic mean of 17.7."]}, "run_times": {"this_property": ["r²SCAN single point with band energies (10 atoms, 256 k-points, bands at 45 k-points): 17 s on 4 vCPUs (AMD EPYC).", "r²SCAN single point with band energies, 6 runs (10 atoms, 256 k-points): from 11 s (bands at 108 k-points) to 18 s (bands at 320 k-points) on 16 vCPUs (AMD EPYC), summing to 92 s.", "BoltzTraP2, band interpolation and Boltzmann transport, 4 runs (10 atoms, 10 bands): from 4 s (108 irreducible k-points) to 8 s (570 irreducible k-points) on 4 vCPUs (AMD EPYC), summing to 22 s.", "Together these used 27 vCPU-minutes."]}}